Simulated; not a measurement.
{"film": "amorphous In–Ga oxide (In:Ga = 1:5)", "defect": "one added H", "method": "Plane-wave PAW DFT in VASP 6.6.1, with the potentials In_d, Ga_d_GW, Zn, O and H, at 450 eV, in a periodic amorphous cell of about 72 metal atoms, made self-consistent at the one k-point (¼, ¼, ¼). Each run begins with a rough one in PBEsol, which in a charged cell gives a BRMIX warning, as it starts from neutral atoms. Every run is a single point at a structure that r²SCAN relaxed in our DFT code, in a cell that a learned potential had quenched. A defect's structure is a minimum from a search about one site. It needn't be the lowest there, nor its charge the stable one. The cell has one defect for about 100 O, and a uniform background cancels any charge. Its O are matched to the perfect film's by the least movement, which also names any vacant site, and a distance from the defect is from the nearest of that site and its H. r²SCAN and LAK are meta-GGAs, and HSE06 is a screened hybrid. A quadrupole coupling, as NMR sees it, is C_Q = eQV_zz/h, where V_zz is the largest principal value in size of the electric field gradient at the nucleus, with the atoms at rest and no spin. η is that tensor's asymmetry, from 0 to 1, and near 1 the sign of C_Q means little. Q is 2.85783 for ²H, −25.58 for ¹⁷O, 772 for ¹¹⁵In, 107 for ⁷¹Ga and 122 for ⁶⁷Zn, in mb (Pyykkö, Mol. Phys. 116, 1328, 2018), the last good to 8%. The cores are frozen, so their polarisation is left out. The atoms described are any H, any hydroxyl's O, the nearest metal to any H on metal and, where electrons are trapped, the nearby metal or pair of metals whose spheres gain most s electrons in r²SCAN. Beside an H, those must also match the metals that hold the electrons in our DFT code. If that leaves no O or no metal, the most changed one is added, which is that within 4 Å whose 1s level the defect moves most, up or down. In, Ga and Zn count as bonded to O within 2.65, 2.35 and 2.5 Å, and to H within 2.45, 2.2 and 2.25, and H to O within 1.3.", "film's_making": "The film is modelled by 8 cubic, periodic and stoichiometric cells of 180 atoms, with no surface and no hydrogen of their own. A learned potential cooled each from a melt, at 10 K/ps from 1,900 to 700 K, at no pressure. r²SCAN relaxed the cells to zero pressure, though a cube keeps a shear stress of about 1 GPa, and aged them: it put a vacancy (neutral, and +2) or a proton at each O, or a hydride beside each metal atom, relaxed, undid that and relaxed again, and kept any form that was over 0.04 eV lower with no O–O or metal–metal bond. A wider search can still find lower ones. A sputtered or ALD film isn't made so, and its structure may differ.", "known_errors": "Against PySCF's r²SCAN with all electrons in 11 small molecules, the gradients at In, Ga and Zn were on average 10 to 12% too small with the usual potentials, and 2 to 4% with semicore ones, which free the next s and p shells. With either they were about 4% too small at O, and 3% too large at H. In four cells of amorphous InGaZnO₄, semicore potentials raised In's by 10%, Ga's by 9% and Zn's by 4%. No value here is corrected for that. In five defects' cells with the usual potentials, a cutoff of 600 eV or four k-points moved an element's in r²SCAN by under 1% on average. No larger cell was tried, and no second code has repeated a film.", "lab_check": "Against seven measured couplings of Zn, Ga and O in crystalline oxides and hydroxides, r²SCAN's median miss was 20%, which misses our bar of 15%, LAK's 20% and HSE06's 18%. r²SCAN's were 20 to 26% too small at three Ga, 43% at the one Zn, and up to 17% too large at three O. With semicore potentials, which we tried afterwards, its median miss was 18%. We found none at In or H, or in a film.", "series": "Quadrupole couplings: added H atoms in amorphous In–Ga oxide (In:Ga = 1:5)", "cell": {"name": "cell 5, site 150", "atoms_with_no_defect": "In12 Ga60 O108", "side_Å": 12.96, "film's_density_g/cm³": 5.5}, "charge": "−1", "hydrogen_is": "H on metal", "atoms_within_4_Å_of_the_defect_or_described_below,_by_their_numbers_in_this_cell,_xyz_in_Å": "H 180: 0.00 0.00 0.00; Ga 37: -0.75 0.02 -1.39; Ga 23: 0.05 -1.58 1.39; O 121: 0.80 -0.11 2.20; O 176: 0.82 -2.23 -0.17; O 150: -0.93 2.23 1.05; O 179: -0.28 1.90 -1.82; O 102: -2.55 0.22 -0.69; O 152: 0.77 -0.36 -2.63; In 3: 2.26 -1.31 -1.27; O 91: -1.41 -1.69 -1.98; Ga 58: -0.10 1.48 2.58; Ga 21: 0.37 2.95 -0.35; O 155: -1.72 -1.51 1.99; Ga 52: -2.64 1.56 0.57; O 106: 1.72 2.56 0.80; O 175: 2.82 0.75 -1.40; Ga 27: 1.45 1.55 -2.63; Ga 29: -3.13 -1.54 -1.40; Ga 38: 2.47 0.45 3.00; O 111: 0.72 -2.99 2.43; Ga 71: 0.12 -3.92 -0.75", "about_this_form": ["This form came from a search for H on metal, which usually isn't the lowest at this charge: in r²SCAN a hydroxyl beside a metal–metal bond is often lower."], "nuclei": [{"nucleus": "²H of atom 180", "is": "an H on metal", "neighbours_(and_how_many_O_each_metal_has)": "Ga at 1.58 Å (4 O), Ga at 2.11 Å (4 O); nearest O at 2.34 and 2.39 Å", "C_Q_MHz": {"r²SCAN": 0.072, "LAK": 0.075, "HSE06": 0.072}, "η": {"r²SCAN": 0.11, "LAK": 0.11, "HSE06": 0.12}}, {"nucleus": "¹⁷O of atom 176", "is": "the most changed O within 4 Å", "neighbours_(and_how_many_O_each_metal_has)": "Ga at 1.86 Å (4 O), Ga at 1.92 Å (5 O), In at 2.03 Å (5 O)", "from_the_defect_Å": 2.39, "in_the_perfect_film": "Ga at 1.85 Å (4 O), Ga at 1.96 Å (5 O), In at 2.04 Å (5 O)", "moved_from_there_Å": 0.32, "in_the_perfect_film_in_r²SCAN": {"C_Q_MHz": 5.92, "η": 0.43}, "C_Q_MHz": {"r²SCAN": 6.78, "LAK": 6.39, "HSE06": 6.96}, "η": {"r²SCAN": 0.34, "LAK": 0.33, "HSE06": 0.35}}, {"nucleus": "⁷¹Ga of atom 37", "is": "the nearest metal to an H on metal", "neighbours": "O at 1.93, 1.94, 1.98 and 1.99 Å; H at 1.58 Å; nearest metal Ga at 2.85 Å", "from_the_defect_Å": 1.58, "in_the_perfect_film": "O at 1.88, 1.89, 1.92, 1.96 and 1.98 Å; nearest metal Ga at 2.77 Å", "moved_from_there_Å": 0.71, "in_the_perfect_film_in_r²SCAN": {"C_Q_MHz": 22.6, "η": 0.47}, "C_Q_MHz": {"r²SCAN": 11.8, "LAK": 11.7, "HSE06": 12.0}, "η": {"r²SCAN": 0.85, "LAK": 0.85, "HSE06": 0.85}}], "other_atoms_within_4_Å": {"columns": "the atom (and its neighbours), its distance from the defect in Å, C_Q in MHz in the perfect film in r²SCAN, the same here in r²SCAN, LAK and HSE06, and η here in r²SCAN", "rows": ["Ga 23 (4 O and 1 H, was 4 O) 2.11 11.3 -12.5 -12.7 -13.0 0.72", "O 121 (Ga3) 2.34 5.10 5.45 5.11 5.65 0.29", "O 150 (Ga3) 2.63 5.36 5.65 5.41 5.77 0.46", "O 179 (Ga4) 2.64 -2.50 -1.81 -1.77 -1.84 0.37", "O 102 (Ga3) 2.65 4.97 5.08 4.88 5.19 0.78", "O 152 (In2Ga2) 2.77 2.45 -2.06 -1.96 -2.13 0.36", "In 3 (5 O) 2.90 316 343 337 361 0.74", "O 91 (InGa2) 2.96 4.79 3.89 3.61 4.10 0.89", "Ga 58 (4 O) 2.97 12.5 -10.7 -10.8 -11.3 0.97", "Ga 21 (5 O) 3.00 -12.2 -12.0 -12.3 -12.3 0.54", "O 155 (InGa2) 3.04 6.31 6.00 5.65 6.18 0.45", "Ga 52 (4 O) 3.12 18.5 14.3 14.4 14.7 0.37", "O 106 (In2Ga) 3.19 4.78 4.73 4.45 4.90 0.40", "O 175 (In2Ga2) 3.24 1.62 1.69 1.77 1.61 0.73", "Ga 27 (5 O) 3.38 20.5 -21.6 -21.8 -22.4 0.89", "Ga 29 (5 O) 3.76 -23.2 20.8 21.0 21.4 0.89", "Ga 38 (5 O) 3.91 -12.9 13.4 13.5 13.9 0.61", "O 111 (Ga3) 3.92 4.55 4.78 4.45 4.94 0.70", "Ga 71 (5 O) 4.00 -29.3 -23.7 -24.1 -24.8 0.63"]}, "run_times": ["r²SCAN ground state, with core levels and field gradients, in VASP, 2 runs (180 to 181 atoms): 685 to 736 s each on 16 vCPUs (AMD EPYC).", "LAK ground state, with core levels and field gradients, in VASP (181 atoms): 1,000 s on 16 vCPUs (AMD EPYC).", "HSE06 ground state, with core levels and field gradients, in VASP (181 atoms): 3,166 s on 16 vCPUs (Intel Xeon)."]}